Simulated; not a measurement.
{"property": "adsorption energy", "adsorbate": "C6H6", "adsorbate_name": "benzene", "adsorbate_formula": "C6H6", "surface": "Mo(110), with half a layer of O in threefold hollows (2×1)", "series": ["Adsorption of substituted benzenes on Mo(110), with half a layer of O in threefold hollows (2×1), changing the substituent", "Adsorption of aromatic rings on Mo(110), with half a layer of O in threefold hollows (2×1), changing the ring", "Adsorption of C6H6 on metals with adsorbed O, changing the metal, with its usual cover of O", "Adsorption of C6H6 on the metals, nitrides and oxides that meet in selective deposition, changing the surface"], "definition": "The energy of the slab with one adsorbate, less those of the relaxed clean slab and the free adsorbate, so that a negative one means binding. It has no zero-point, thermal or spin–orbit term.", "method": "Plane-wave PAW DFT, with a dipole correction and Gaussian smearing of 0.2 eV, extrapolated to none. r²SCAN+rVV10 relaxed the slabs at a cutoff of 570 eV with a Γ-centred 3×3 mesh. rev-vdW-DF2 and vdW-DF2 each relaxed the lowest structure and its references again, with no search of its own (so a looser form may be lower in it) and with the slab scaled to its own lattice, at 510 eV (570 for vdW-DF2). The free adsorbate is in a box, at Γ with 0.01 eV of smearing, relaxed from a conformer that the learned potential OrbMol chose. The DFT code's cutoffs are the middle of a smooth edge, and its single points have its search for lower electronic states. The slab's runs have no spin.", "slab": "The slab was cut from the bulk crystal, with 4 atomic layers. The lowest 2 are held at the bulk's places. Its cell has 64 Mo and 8 O, and one adsorbate on one side, which is 0.89 per nm².", "search": "The learned potential PET-MAD with D3 and another learned potential proposed poses from 240 starts and 56 further moves. DFT took a few steps in 10 trials, and went on to relax 4. The search was for the whole molecule, and didn't look for its reactions, whose products may lie much lower. Starts were put in contact, so a barrier may lie between the gas and a structure here.", "known_errors": "This sort of face wasn't checked against measurements. On others r²SCAN+rVV10 mostly bound small adsorbates too strongly, with mean errors of 23% for atoms, radicals and CO on bare metals, 31% for other molecules there and 41% on bare conducting compounds. Against the RPA on its own structures, on Cu, Ru, Mo and TiN, r²SCAN+rVV10 bound molecules more strongly by 0.42 eV on average (44%, in 38 cases), and atoms and radicals by 0.45 eV (12%, in 17). rev-vdW-DF2 did so by 21% and 13%. In 70 random cases, two searches that were at least as thorough as this one differed by over 0.05 eV in five (by up to 1.2 eV, or about 50%), and in a sixth only one of them found a minimum with the molecule whole. So a lower structure is missed in a few per cent or more. In 25 cases, 1.3 to 2 times the area moved the energy by 0.02 eV on average (1%), and 0.19 at most. On ten metallic faces two more held layers moved CO's and O's energies by 0.06 eV on average (2%), and by 0.13 at most.", "notes": ["The pattern of O is borrowed from W(110)."], "adsorption_energy_eV": {"r²SCAN+rVV10": -0.75, "rev-vdW-DF2": -0.61, "vdW-DF2": -0.55}, "agreement": "The 3 functionals agree on the sign. They span 0.20 eV, or 27% of r²SCAN+rVV10's value.", "log10_of_the_desorption_rate_per_s": {"about": "Only an estimate, which takes the binding energy for the barrier. Its prefactor of 1e16 per second is assumed, and could be off by two or three powers of ten. Each 0.1 eV of error in the energy is about another, and r²SCAN+rVV10 mostly binds too strongly, so the true rate is probably higher, and may lie outside the range. A reaction may come first.", "150 °C": {"r²SCAN+rVV10": 7, "range_over_the_functionals": [7, 9]}, "300 °C": {"r²SCAN+rVV10": 9, "range_over_the_functionals": [9, 11]}}, "in_r²SCAN+rVV10": {"geometry": {"about": "A bond here is a distance within 0.4 Å of the sum of two covalent radii, or 0.3 Å with H.", "binding": "No atom of it is within bonding distance of the surface, and it has no ordinary hydrogen bond.", "pair_that_comes_nearest_to_a_bond_ang": {"adsorbate C to surface Mo": 3.24}, "height_of_its_lowest_C_over_the_outermost_O_ang": 1.97, "largest_move_in_the_slab_but_for_H_ang": {"O": 0.05}, "shortest_distance_to_its_periodic_images_ang": 6.24}, "parts_of_the_energy_eV": {"straining_the_slab": 0.02, "straining_the_adsorbate": 0.01, "between_its_periodic_images_without_the_slab": 0.0, "joining_the_two_in_those_shapes": -0.78}, "rVV10's_term_within_the_whole_eV": -0.47, "bader_charges_e": {"net_on_the_adsorbate's_atoms": 0.08}, "dipole_of_the_free_adsorbate_debye": 0.0, "work_function_clean_and_covered_eV": [5.17, 4.66], "d_band_centre_of_the_clean_site_from_the_fermi_level_eV": {"Mo": -0.37}, "other_relaxed_structures": [{"binding": "No atom of it is within bonding distance of the surface, and it has no ordinary hydrogen bond.", "energy_from_the_same_zero_eV": -0.71}], "structure": {"about": "In Å, from the slab's nearest atom, with z along the outward normal.", "cell_ang": [[10.891, 0.0, 0.0], [-3.63, 10.268, 0.0], [0.0, 0.0, 29.0]], "adsorbate": ["C -4.29 -0.49 2.69", "C -5.06 0.67 2.81", "C -4.51 1.90 2.48", "C -3.19 1.99 2.05", "C -2.41 0.83 1.96", "C -2.97 -0.41 2.27", "H -4.73 -1.46 2.92", "H -6.09 0.60 3.13", "H -5.12 2.80 2.56", "H -2.74 2.95 1.85", "H -1.37 0.90 1.69", "H -2.36 -1.31 2.21"], "nearest_atoms_of_the_slab": ["O 0.00 0.00 0.00", "O -0.88 2.59 0.00", "O -6.38 2.57 0.00", "O -5.49 -0.01 -0.03", "O -1.83 5.13 0.00", "Mo -2.34 1.72 -1.15", "O -4.56 -2.57 0.00", "Mo -1.42 -0.84 -1.19", "Mo -3.24 4.31 -1.19", "Mo 0.52 1.62 -1.13", "Mo -4.02 -0.94 -1.11", "Mo -4.93 1.63 -1.11"]}}, "as_the_other_functionals_relaxed_it": {"rev-vdW-DF2": {"lattice_longer_by_percent": 0.1, "distance_from_its_C_to_Mo_ang": 3.34}, "vdW-DF2": {"lattice_longer_by_percent": 2.7, "distance_from_its_C_to_Mo_ang": 3.65}}, "orbital_levels_from_the_vacuum_eV": {"about": "An empty level within 1.2 eV of the vacuum is left out.", "r²SCAN+rVV10": {"free_adsorbate": {"highest_filled": -6.51}}}, "runs_below": "They are those on the slab with its adsorbate, and any that ran out of memory. The references' had like inputs, and are left out with their warnings. The first steps were stopped after six on purpose, which the DFT code can call a failure.", "run_times": ["relaxations with a learned potential, and not DFT (84 atoms): 33 s on one shared H100.", "search for poses with the learned potential PET-MAD-S 1.6.0 and D3 (84 atoms): 1,111 s on 16 vCPUs (AMD EPYC).", "r²SCAN+rVV10 first steps from several poses in the DFT code, 3 runs (84 atoms): 1,212 to 2,475 s each on 8 vCPUs (AMD EPYC).", "r²SCAN+rVV10 relaxation, 4 runs (84 atoms): 250 to 2,145 s each on 8 vCPUs (AMD EPYC).", "r²SCAN+rVV10 single point, 3 runs (84 atoms): 260 to 390 s each on 16 vCPUs (AMD EPYC).", "run in the DFT code that needed more memory, 2 runs: 250 to 353 s each on 8 vCPUs (AMD EPYC).", "rev-vdW-DF2 relaxation (84 atoms): 1,402 s on 8 vCPUs (AMD EPYC).", "rev-vdW-DF2 single point (84 atoms): 85 s on 16 vCPUs (AMD EPYC).", "vdW-DF2 relaxation (84 atoms): 807 s on 16 vCPUs (AMD EPYC).", "vdW-DF2 single point (84 atoms): 96 s on 16 vCPUs (AMD EPYC)."]}